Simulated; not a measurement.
{"formula": "Fr2PtSb", "space_group": "Amm2", "property": "band gap", "method": {"name": "HSE06, without phonons or spin–orbit coupling", "program": "dft", "known_error": "In our tests HSE06 closed several narrow gaps, of up to 0.3 eV, and an optical one of 0.75 eV. A zero can also be false where the real crystal has a lower symmetry."}, "notes": ["The remaining notes are on the crystal's structure and ground state.", "Nearly all the compounds of Fr from which the hull is built are copies of like elements' compounds, so a missing competing phase is likelier than usual.", "r²SCAN+rVV10 can give a metal moments that are too large, or that the real one lacks, and can choose the wrong order."], "structure": {"cell": {"a": 7.132, "b": 11.935, "c": 7.774}, "sites": [["Fr", "4d", 0, 0.1632, 0], ["Fr", "4e", 0.5, 0.1724, 0.3918], ["Pt", "4c", 0.2989, 0, 0.7016], ["Sb", "2a", 0, 0, 0.5193], ["Sb", "2b", 0.5, 0, 0.9759]], "relaxed_in": "r²SCAN+rVV10", "starting_structure": "a guess, made by putting other elements into another crystal's structure, with its cell estimated from like compounds, by learned potentials and a fit to DFT's volumes"}, "values": {"band_gap_eV": 0.0, "sizes_of_the_largest_moments_within_atomic_spheres_μB": {"Pt": 0.26, "Sb": 0.13}}, "ground_state": {"method": "r²SCAN+rVV10", "program": "dft", "energy_above_hull_meV_per_atom": 24, "band_gap_eV": 0.0, "band_gap_with_spin_orbit_eV": 0.0, "magnetic_order": "antiferromagnetic"}, "notes_on_the_results": {"notes": ["The valence and conduction bands overlap, by at least 0.32 eV.", "The remaining notes are on the crystal's structure and ground state.", "Spin–orbit coupling takes the ground state's density of states at the Fermi level from 0.27 to 0.37 per eV per atom."]}, "run_times": {"this_property": ["HSE06 single point with band energies (16 atoms, 8 k-points, bands at 3 k-points, spin-polarised): 75 s on 32 vCPUs (Intel Xeon)."]}}